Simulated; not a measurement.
{"material": "GaN with Fe on 8.33% of the cation sites, stress-free", "series": ["GaN with 4 X on cation sites, in a cell of 48 formula units, stress-free: the element X changes", "GaN with n Fe on cation sites, in a cell of 48 formula units, stress-free: the number n changes"], "method": "Plane-wave PAW DFT in our DFT code, with static nuclei, in a neutral periodic cell of 48 formula units, Ga44Fe4N48. Structures were searched with the learned potential PET-MAD, which also proposed the steps, and relaxed on r²SCAN+rVV10's forces at the k-point (¼, ¼, ¼). Values in r²SCAN, PBEsol and LDA are each relaxed again in that functional, on its own lattice, and HSE06's are single points on the r²SCAN+rVV10 structures. Energies, gaps and charges are taken on four k-points that include Γ, after a search for lower electronic states, which also tries spin in the main method, and in the others if the gap is narrow. A gap is between the last filled and the first empty level there, a defect's included. The smooth cutoff is centred at 570 eV, or 510 eV in HSE06. The cell's size and c/a are free, and it keeps its hexagonal shape. The cations are in one fixed quasi-random arrangement. The moments of Fe start high and parallel, and there is no Hubbard U. The search for lower states seldom changes that order, though opposed moments can lie lower, and by unlike amounts in different structures. Coordinations are Hoppe's effective ones, with their weighted bond lengths. The dopants' and vacancies' sites aren't searched again in the reversed state, so it can differ in energy. Uniform reversal is a climbing elastic band on which the columns of atoms along c are held in step. The atoms are otherwise free. A barrier is its top over the starting state. That top wasn't tested for a second unstable direction, so a lower way may lie beside it. The polarisation is half the charge that a reversal moves along c, by Berry phases. Those phases, and the images' and the reversed state's energies, are at (¼, ¼, ¼). The steepest slope is the field along c at which the band's own path would run downhill throughout. Nothing is relaxed in a field, so it only estimates the intrinsic coercive field. Real films switch by nuclei and moving walls, at lower fields. The free path holds no atoms, and its barrier depends on the cell's size. It was searched with PET-MAD, on which its way between the saddles rests. The other methods have only the saddle that is highest in the main one.", "known_errors": ["The checks against measurements give mean differences, for r²SCAN+rVV10 unless another method is named. Our marks were set beforehand. A value's is in brackets, and changes between compositions or stresses have to be within 50% of their size, with 80% going the right way.", "The polarisation, against the remanent one of AlScN, AlBN, AlYN, AlGdN, GaScN and ZnMgO films: 7% off on 15 values (mark 10%); the changes are 37% off; 6 of 6 go the right way. This met our marks.", "The steepest slope of a uniform reversal's energy against its polarisation, in stress-free cells, against alloy films' coercive fields: 4.0 times as large on 9 values (mark 50%). This missed our marks. In clamped AlScN it's 6 times. Films switch by nuclei and moving walls.", "That slope's relative changes, against those of coercive fields: the changes are 39% off; 12 of 14 go the right way. This met our marks.", "Barriers have no measured values. Other dopants weren't checked, nor the effects of vacancies.", "VASP's r²SCAN+rVV10 differs by 1% on 6 barriers (of 228 meV per formula unit on average).", "In undoped crystals, on 24 barriers (of 409 meV per formula unit on average), the differences from the RPA are 3% for r²SCAN+rVV10, 4% for r²SCAN, 8% for PBEsol, 4% for LDA and 2% for HSE06.", "The free path is searched twice, the second time harder, and the lower sound one is kept. ", "Our DFT code warns that the Berry phases' mesh is coarse, but 2×2×4 k-points changed 7 polarisations by 0.2% at most.", "Another quasi-random arrangement of the dopants changed 12 uniform barriers by 4% on average, and 19 meV per formula unit at most."], "doubts": ["Some of these results are doubtful; see the notes after them."], "starting_state": {"r²SCAN+rVV10": {"a_A": 3.181, "c_A": 5.178, "c_over_a": 1.628, "mean_u": 0.3768, "least_and_most_buckling_of_a_column_A": [0.62, 0.64], "volume_per_cation_site_A3": 22.69, "by_element": {"Ga": {"coordination": 4.0, "bond_A": 1.944, "bader_charge_e": 1.67}, "Fe": {"coordination": 4.0, "bond_A": 1.964, "bader_charge_e": 1.54}, "N": {"coordination": 4.0, "bond_A": 1.946, "bader_charge_e": -1.66}}, "moment_muB": 20.0}, "gap_eV": {"r²SCAN+rVV10": 1.42, "HSE06": 2.85}}, "uniform_reversal": {"by the layered hexagonal structure": {"motion": "Each buckled layer flattens, and buckles the other way.", "barrier_meV_per_formula_unit": {"r²SCAN+rVV10": 449.5, "r²SCAN": 455.6, "PBEsol": 423.8, "LDA": 439.5, "HSE06": 453.3}, "no_polarisation": {"r²SCAN+rVV10": "The Berry phase's branch couldn't be followed from one image to the next.", "r²SCAN": "The Berry phase's branch couldn't be followed from one image to the next.", "PBEsol": "The Berry phase's branch couldn't be followed from one image to the next.", "LDA": "The Berry phase's branch couldn't be followed from one image to the next."}, "reversed_state's_energy_meV_per_formula_unit": {"r²SCAN+rVV10": 0.0, "r²SCAN": 0.0, "PBEsol": 0.0, "LDA": 0.0}, "r²SCAN+rVV10": {"images": {"energy_meV_per_formula_unit": [0.0, 22.9, 84.0, 176.6, 294.9, 403.9, 449.9, 403.9, 294.9, 176.5, 84.1, 23.1, 0.0], "largest_force_left_eV_per_A": 0.04}}, "top": {"r²SCAN+rVV10": {"a_A": 3.311, "c_A": 4.674, "c_over_a": 1.412, "mean_u": 0.5, "least_and_most_buckling_of_a_column_A": [0.0, 0.0], "volume_per_cation_site_A3": 22.2, "by_element": {"Ga": {"coordination": 3.6, "bond_A": 1.941, "bader_charge_e": 1.71}, "Fe": {"coordination": 3.6, "bond_A": 1.971, "bader_charge_e": 1.54}, "N": {"coordination": 3.6, "bond_A": 1.943, "bader_charge_e": -1.69}}, "moment_muB": 20.0}, "gap_eV": {"r²SCAN+rVV10": 1.2, "HSE06": 2.29}}}}, "lowest_free_path_found": {"search": "PET-MAD relaxed 10 paths, towards 1 reversed state. The one that was kept, by its r²SCAN+rVV10 top, began as the route by the layered hexagonal structure, taken as a moving front. It has 21 high summits in PET-MAD, of which r²SCAN+rVV10 refined 1.", "barrier_meV_per_formula_unit": {"r²SCAN+rVV10": 120.1, "r²SCAN": 114.1, "PBEsol": 112.5, "LDA": 120.0, "HSE06": 110.9}, "r²SCAN+rVV10": {"barrier_eV_per_cell": 5.76, "barrier_over_the_lowest_uniform_one": 0.27, "columns_at_the_top": {"under a fifth of the way": 7, "on their way": 1, "over four fifths of the way": 16}}, "top": {"r²SCAN+rVV10": {"a_A": 3.198, "c_A": 5.246, "c_over_a": 1.64, "mean_u": 0.5457, "least_and_most_buckling_of_a_column_A": [-0.67, 0.68], "volume_per_cation_site_A3": 23.24, "by_element": {"Ga": {"coordination": 3.9, "bond_A": 1.94, "bader_charge_e": 1.67}, "Fe": {"coordination": 4.0, "bond_A": 1.965, "bader_charge_e": 1.54}, "N": {"coordination": 3.9, "bond_A": 1.942, "bader_charge_e": -1.66}}, "moment_muB": 20.0}, "gap_eV": {"r²SCAN+rVV10": 1.46, "HSE06": 2.9}}}, "changes": {"from": "GaN, stress-free", "the barrier to uniform reversal by the layered hexagonal structure, in meV per formula unit": {"r²SCAN+rVV10": -40.7, "r²SCAN": -39.8, "PBEsol": -44.3, "LDA": -47.5, "HSE06": -36.4, "methods_agree_on_the_sign": "yes"}, "the barrier on the lowest free path found, in meV per formula unit": {"r²SCAN+rVV10": -6.1, "r²SCAN": -5.9, "PBEsol": -6.0, "LDA": -6.6, "HSE06": -5.5, "methods_agree_on_the_sign": "yes"}}, "r²SCAN+rVV10_structure_at_the_top_by_the_layered_hexagonal_structure": {"cell_A": [[9.934, 0.0, 0.0], [0.0, 11.471, 0.0], [0.0, 0.0, 9.349]], "fractional_positions": {"Ga": "0.0006 0.0002 0.9698; 0.1673 0.2503 0.9681; 0.0006 0.1670 0.2193; 0.1671 0.4171 0.2204; 0.9987 0.0000 0.4686; 0.1654 0.2506 0.4703; 0.0000 0.1668 0.7191; 0.1660 0.4173 0.7181; 0.0003 0.4999 0.9698; 0.1670 0.7502 0.9696; 0.0007 0.6666 0.2192; 0.1668 0.9169 0.2205; 0.9983 0.4998 0.4686; 0.1651 0.7504 0.4688; 0.9997 0.6666 0.7192; 0.1661 0.9168 0.7180; 0.3332 0.0001 0.9690; 0.4996 0.2500 0.9672; 0.3330 0.1670 0.2214; 0.4995 0.4156 0.2211; 0.5014 0.2501 0.4711; 0.3330 0.1656 0.7169; 0.3336 0.5003 0.9676; 0.4997 0.7500 0.9703; 0.3327 0.6667 0.2216; 0.4989 0.9177 0.2206; 0.5015 0.7502 0.4681; 0.3327 0.6678 0.7169; 0.5000 0.9164 0.7179; 0.6662 0.9996 0.9701; 0.8333 0.2497 0.9687; 0.6663 0.1666 0.2190; 0.8334 0.4153 0.2181; 0.6681 0.9995 0.4684; 0.8331 0.2497 0.4698; 0.6672 0.1651 0.7195; 0.8338 0.4167 0.7204; 0.6661 0.4999 0.9695; 0.8333 0.7499 0.9708; 0.8341 0.9174 0.2182; 0.6679 0.4998 0.4687; 0.8332 0.7499 0.4675; 0.6675 0.6674 0.7193; 0.8338 0.9163 0.7202", "Fe": "0.3332 0.0001 0.4694; 0.5005 0.4168 0.7173; 0.3332 0.5004 0.4709; 0.6666 0.6663 0.2189", "N": "0.0008 0.0008 0.2186; 0.1669 0.2506 0.2208; 0.9992 0.1663 0.4698; 0.1642 0.4170 0.4697; 0.9998 0.0002 0.7198; 0.1668 0.2504 0.7177; 0.0006 0.1670 0.9686; 0.1670 0.4167 0.9689; 0.0000 0.4996 0.2184; 0.1668 0.7503 0.2207; 0.9990 0.6660 0.4684; 0.1641 0.9167 0.4690; 0.9998 0.5002 0.7200; 0.1658 0.7505 0.7177; 0.0003 0.6667 0.9700; 0.1668 0.9165 0.9695; 0.3326 0.0010 0.2182; 0.4995 0.2492 0.2201; 0.3333 0.1689 0.4705; 0.5027 0.4163 0.4678; 0.3330 0.9990 0.7202; 0.5003 0.2479 0.7183; 0.3332 0.1667 0.9678; 0.4997 0.4164 0.9701; 0.3336 0.5001 0.2188; 0.4981 0.7512 0.2205; 0.3332 0.6691 0.4692; 0.5023 0.9165 0.4686; 0.3315 0.5015 0.7201; 0.5001 0.7500 0.7179; 0.3333 0.6668 0.9693; 0.4996 0.9164 0.9699; 0.6665 0.0000 0.2186; 0.8335 0.2489 0.2184; 0.6673 0.1658 0.4701; 0.8331 0.4159 0.4687; 0.6672 0.9986 0.7199; 0.8332 0.2500 0.7201; 0.6661 0.1665 0.9685; 0.8331 0.4167 0.9697; 0.6666 0.4977 0.2185; 0.8350 0.7508 0.2183; 0.6675 0.6659 0.4706; 0.8335 0.9160 0.4676; 0.6687 0.5010 0.7197; 0.8340 0.7505 0.7201; 0.6662 0.6667 0.9677; 0.8335 0.9168 0.9709"}}, "notes_on_the_results": {"doubts": ["In images of the route by the layered hexagonal structure, our DFT code warned of lower_energy_magnetic_state."]}, "run_times": ["one route's r²SCAN+rVV10 relaxations and elastic bands in our DFT code, with starts and steps from PET-MAD (96 atoms): 1,414 s on 8 vCPUs (AMD EPYC 9755).", "a search for paths with PET-MAD, and its r²SCAN+rVV10 saddles in our DFT code, 2 runs (96 atoms): 2,187 to 5,635 s each on 16 vCPUs (Intel Xeon 6975P-C).", "r²SCAN+rVV10 single points in our DFT code, with a search for lower electronic states and Bader charges (96 atoms): 2,183 s on 8 vCPUs (AMD EPYC 9755).", "the phases, bands and saddle relaxed again in r²SCAN, in our DFT code, with steps from PET-MAD (96 atoms): 1,092 s on 8 vCPUs (AMD EPYC 9755).", "r²SCAN single points in our DFT code, with a search for lower electronic states (96 atoms): 2,185 s on 8 vCPUs (AMD EPYC 9755).", "the phases, bands and saddle relaxed again in PBEsol, in our DFT code, with steps from PET-MAD (96 atoms): 1,204 s on 8 vCPUs (AMD EPYC 9755).", "PBEsol single points in our DFT code, with a search for lower electronic states (96 atoms): 1,446 s on 8 vCPUs (AMD EPYC 9755).", "the phases, bands and saddle relaxed again in LDA, in our DFT code, with steps from PET-MAD (96 atoms): 1,216 s on 8 vCPUs (AMD EPYC 9755).", "LDA single points in our DFT code, with a search for lower electronic states (96 atoms): 1,003 s on 8 vCPUs (AMD EPYC 9755).", "HSE06 single points in our DFT code, with a search for lower electronic states (96 atoms): 111 s on one H100.", "r²SCAN+rVV10 single points in our DFT code, with a search for lower electronic states and Berry phases (96 atoms): 2,516 s on 8 vCPUs (Intel Xeon 6975P-C).", "r²SCAN single points in our DFT code, with a search for lower electronic states and Berry phases (96 atoms): 1,928 s on 8 vCPUs (AMD EPYC 9755).", "PBEsol single points in our DFT code, with a search for lower electronic states and Berry phases (96 atoms): 1,129 s on 8 vCPUs (Intel Xeon 6975P-C).", "LDA single points in our DFT code, with a search for lower electronic states and Berry phases (96 atoms): 1,309 s on 8 vCPUs (Intel Xeon 6975P-C)."]}